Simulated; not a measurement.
{"step": "a step that breaks Zn40–O136, Zn60–O253 and O93–H274 and forms Zn40–O93 and O71–H274, which the search gave in place of O–H → H on another O, sought towards the channel's middle, in a cell of charge +1", "site": "one of the stack's own O atoms", "place": "3.8 Å into the amorphous InGaZn₄O₇ from interface 2, amorphous InGaZn₄O₇ over amorphous Al₂O₃", "stack": "amorphous Al₂O₃ on amorphous InGaZn₄O₇", "model": "The clean cell has 273 atoms and is 11.0 × 11.0 Å in the plane. It repeats 14 Å of amorphous InGaZn₄O₇ and 11 Å of amorphous Al₂O₃, with no vacuum. The periodic stack has 14 Å of amorphous InGaZn₄O₇ and 11 Å of amorphous Al₂O₃, with two abrupt interfaces and no hydrogen. Both glasses were melted and quenched together, with walls to keep their cations from mixing, on the learned potential NEP89, and then annealed on the learned potential PET-MAD, while a restraint kept the layers from polarising along the normal. This one was chosen from 10 that r²SCAN relaxed, by their energies, gaps, built-in fields and odd coordinations. r²SCAN aged it by keeping whichever of 490 local disturbances lowered it, and relaxed its atoms and its period at a fixed area. The disorder of so small a cell leaves a built-in field of about 0.6 V/nm in the amorphous Al₂O₃, in r²SCAN. It is one model of many possible local structures.", "method": "Plane-wave PAW DFT in our DFT code, with waves that fade out about a cutoff of 510 eV and end at 561, the one k-point (¼, ¼, ¼) and 0.01 eV of Gaussian smearing. A model of springs sketched routes for this step, with its possible partners and the sides from which they meet. PET-MAD and another learned potential followed those, and proposed 4 routes. The meta-GGA r²SCAN took a single point at each one's top, and relaxed the ends of each, with all atoms free in a fixed lattice. It ran a climbing-image nudged elastic band of five inner images on 1 of them. The screened hybrid HSE06 then relaxed that route's ends and band again. The values in the double range-separated hybrid HISS are single points on HSE06's structures. A charge's periodic images are removed by this study's own solution of Komsa and Pasquarello's model for layered dielectrics. A band edge is the bulk's in the same functional, lined up by the potential in its layer. Every functional's start, top and end were solved with a search for lower electronic states. This is one step at one site of one model, and another mechanism can be lower. The energies have no vibrations, tunnelling or temperature.", "known_errors": "Against 10 measured activation energies of H₂'s reaction with dangling bonds and of the H's loss, with zero-point terms, HSE06 was 0.35 eV off on average (16% of their size). That missed our marks, but beat predicting no change between like cases. The others' mean misses were: HISS 0.36 eV (17%), r²SCAN 0.39 eV (18%). At the Si and Ge of a channel, its barriers counted from H₂ in the gas were on average 0.33 eV too low (21%), and its energies to free an H atom 0.48 eV too high (18%). Some of the measured barriers count from H₂ dissolved in the oxide, which could move that first error by 0.1 eV (6%) either way. Those are all in Si, SiGe, SiC or SiO₂, and no other material's, passivant's or step's energy was checked. In 162 cases drawn at random, a wider search from another seed found a top over 0.1 eV lower in r²SCAN for 11, by up to 1.05 eV (65% of its barrier). In 124 cases, VASP's r²SCAN barrier on the same structures differed by 0.01 eV on average (0.9%).", "notes": ["The path was begun for the named step, so a more direct one between these ends can be much lower.", "In HSE06 and r²SCAN the step between the relaxed ends differs from its name, as O93–H274 also breaks and O83–H274 is parted at both ends.", "The two paths differ in whether Zn60–O253 changes, so some of the functionals' spread may come from that."], "conventions": "The reaction energy is the end's less the start's. Each is this route's own local minimum, with the reactants or the products side by side, and their lowest form can lie well under it. Atoms keep their numbers in the clean stack, but for added ones and the site's own H, which follow those, and z runs across the layers. Each near atom is given in one periodic image, so a bond may cross the cell's edge. An IAO charge is an atom's charge in our DFT code's intrinsic atomic orbitals. This thin cell's gap is wider than the bulk's, so it can hold a carrier on atoms that it would leave in a thick layer.", "bonds_in_HSE06": {"broken": ["Zn40–O136", "Zn60–O253", "O93–H274"], "formed": ["Zn40–O93", "O71–H274"]}, "barrier_eV": {"HSE06": 1.17, "HISS": 1.16, "r²SCAN": 1.14}, "reverse_barrier_eV": {"HSE06": 0.75, "HISS": 0.79, "r²SCAN": 0.68}, "reaction_energy_eV": {"HSE06": 0.42, "HISS": 0.37, "r²SCAN": 0.46}, "agreement_of_the_functionals": {"spread_of_the_barrier": "0.03 eV, or 3% of HSE06's barrier", "all_give_the_reaction_energy_one_sign": true}, "paths": {"HSE06": {"distance_along_it_angstrom": [0.0, 0.76, 1.76, 2.7, 3.8, 4.71, 5.86], "uncorrected_energy_eV": [0.0, 0.23, 0.47, 1.18, 0.8, 0.71, 0.44], "lengths_angstrom": {"Zn40–O93": [3.06, 2.7, 2.17, 2.08, 2.12, 2.1, 2.1], "Zn40–O136": [2.21, 2.32, 2.66, 2.69, 2.57, 2.65, 2.66], "Zn60–O253": [2.15, 2.17, 2.43, 2.67, 2.75, 2.77, 2.48], "O71–H274": [2.79, 2.69, 2.17, 1.23, 0.97, 0.96, 0.99], "O83–H274": [1.56, 1.01, 0.97, 1.28, 2.26, 2.65, 3.26], "O93–H274": [1.01, 1.66, 2.43, 2.8, 2.67, 3.16, 3.8]}}, "r²SCAN": {"distance_along_it_angstrom": [0.0, 0.74, 1.67, 2.64, 3.7, 4.86, 5.88], "uncorrected_energy_eV": [0.0, 0.2, 0.41, 1.15, 0.8, 0.7, 0.47], "lengths_angstrom": {"Zn40–O93": [3.01, 2.63, 2.17, 2.08, 2.13, 2.09, 2.1], "Zn40–O136": [2.18, 2.26, 2.57, 2.63, 2.46, 2.57, 2.54], "O71–H274": [2.76, 2.66, 2.18, 1.22, 0.97, 0.97, 1.0], "O83–H274": [1.55, 1.01, 0.98, 1.3, 2.26, 2.75, 3.27], "O93–H274": [1.02, 1.68, 2.37, 2.76, 2.59, 3.22, 3.79]}}}, "hydrogen's_vibrations_in_r²SCAN": {"moving_atoms_with_all_others_held": ["H274"], "harmonic_modes_per_cm": {"start": [1158, 1251, 2578], "top": ["1133i", 1297, 1405], "end": [879, 1223, 2901]}, "zero_point_energy_to_add_eV": {"barrier": {"H": -0.142, "D": -0.1}, "reverse_barrier": {"H": -0.143, "D": -0.101}, "reaction_energy": {"H": 0.001, "D": 0.001}}}, "rates": {"about": "Estimates as (kT/h) exp(−barrier/kT), with any zero-point term above, and with no entropy or tunnelling. They are for atoms that already lie as at that end, so the supply of a reactant isn't in them. A barrier under 0.15 eV has none, nor has a path with no top between its ends, or an end that is held or that lies over a dip. The isotope ratio is from the harmonic partition functions of the modes above. An error of 0.1 eV is a factor of 18 at 125 °C, and of 6 at 400 °C.", "forward at 125 °C": {"log10_per_second": {"HSE06": -0.1, "HISS": 0.0, "r²SCAN": 0.3}, "spread_in_decades": 0.4, "rate_over_that_with_D_for_every_moving_H": 3.4}, "forward at 400 °C": {"log10_per_second": {"HSE06": 5.5, "HISS": 5.5, "r²SCAN": 5.7}, "spread_in_decades": 0.2, "rate_over_that_with_D_for_every_moving_H": 2.1}, "reverse at 125 °C": {"log10_per_second": {"HSE06": 5.2, "HISS": 4.7, "r²SCAN": 6.1}, "spread_in_decades": 1.4, "rate_over_that_with_D_for_every_moving_H": 3.6}, "reverse at 400 °C": {"log10_per_second": {"HSE06": 8.6, "HISS": 8.3, "r²SCAN": 9.1}, "spread_in_decades": 0.8, "rate_over_that_with_D_for_every_moving_H": 2.2}}, "electrons_in_HSE06": {"gap of amorphous InGaZn₄O₇, eV": 2.47, "start": {"iao_charges": {"H274": 0.36, "O71": -0.96, "O83": -0.94}}, "top": {"iao_charges": {"H274": 0.35, "O71": -0.9, "O83": -0.87}}, "end": {"iao_charges": {"H274": 0.36, "O71": -0.82, "O83": -0.96}}}, "ends_in_HSE06": {"start": [{"atom": "H274", "bonds_angstrom": {"O93": 1.01}}, {"atom": "O71", "bonds_angstrom": {"Ga2": 1.869, "Zn56": 1.987, "In18": 2.086}, "bond_angles_degrees": [84.5, 118.6, 124.3]}, {"atom": "O83", "bonds_angstrom": {"Ga7": 1.932, "Zn25": 2.031, "In16": 2.105}, "bond_angles_degrees": [115.3, 115.4, 122.9]}], "end": [{"atom": "H274", "bonds_angstrom": {"O71": 0.994}}, {"atom": "O71", "bonds_angstrom": {"H274": 0.994, "Ga2": 1.953, "Zn56": 2.122, "In18": 2.247}, "bond_angles_degrees": [85.1, 100.5, 107.5, 118.8, 119.6, 122.0]}, {"atom": "O83", "bonds_angstrom": {"Ga7": 1.889, "Zn25": 1.98, "In16": 2.05}, "bond_angles_degrees": [109.7, 117.5, 124.5]}]}, "near_atoms_in_HSE06_angstrom": {"start": {"H274": [0.24, -1.27, -0.35], "O71": [-0.13, 0.9, 1.37], "O83": [0.33, -0.33, -1.59], "In16": [1.62, 1.15, -0.83], "Zn56": [-0.46, -1.0, 1.83], "In18": [-1.49, 2.12, 0.36], "Zn25": [-1.55, 0.07, -2.25], "O93": [0.38, -1.95, 0.38], "O224": [-2.64, 0.7, -0.71], "O99": [0.09, 2.69, -0.97], "Ga7": [1.2, -1.83, -2.44], "Ga2": [0.08, 1.13, 3.21], "Zn30": [2.38, -2.19, 0.3], "O86": [2.76, 1.91, 0.68], "O125": [-2.25, -1.33, 2.28], "Zn60": [-0.9, -3.43, -0.15], "O121": [0.64, -0.62, 3.53], "O80": [-0.2, -3.06, -2.36], "O72": [2.53, -2.75, -1.56], "O105": [-1.35, 3.49, 2.05], "O212": [2.11, -0.88, -3.72], "O208": [-1.52, 1.3, 4.05], "O119": [1.25, 2.38, 3.79], "Zn51": [2.78, 2.39, 2.57], "Zn40": [1.14, -4.36, 2.12], "O253": [-0.89, -4.09, 1.89], "O136": [2.93, -4.01, 0.88]}, "top, those over 0.1 Å from the start": {"H274": [0.0, 0.0, 0.0], "O71": [-0.19, 0.56, 1.08], "O83": [0.27, -0.28, -1.22], "In16": [1.76, 1.22, -0.93], "Zn56": [-0.42, -1.36, 1.89], "O93": [0.5, -2.62, 0.86], "Ga7": [1.16, -1.76, -2.22], "Ga2": [0.07, 1.0, 3.03], "Zn30": [2.36, -2.32, 0.42], "O72": [2.53, -2.68, -1.48], "O105": [-1.29, 3.33, 1.99], "O212": [1.94, -0.78, -3.58], "O208": [-1.5, 1.19, 3.93], "O119": [1.19, 2.3, 3.58], "Zn40": [0.87, -4.23, 2.12], "O253": [-1.13, -4.39, 2.24], "O136": [3.23, -4.01, 0.83]}, "end, those over 0.1 Å from the start": {"H274": [0.92, 1.23, 1.18], "O71": [0.01, 0.91, 1.43], "In16": [1.68, 1.1, -1.11], "Zn56": [-0.29, -1.16, 1.8], "O93": [0.53, -2.53, 0.84], "Ga2": [0.1, 1.08, 3.37], "Zn30": [2.38, -2.3, 0.33], "O86": [2.5, 1.83, 0.67], "O125": [-2.13, -1.23, 2.24], "Zn40": [0.88, -4.19, 2.08], "O253": [-1.15, -4.26, 2.13], "O136": [3.21, -4.02, 0.81]}}, "other_routes_in_r²SCAN": ["Its start relaxed to the end's bonds, or most of the way.", "Its start relaxed to the end's bonds, or most of the way."], "run_times": ["r²SCAN relaxation in our DFT code (273 atoms): 41 s on 16 vCPUs (AMD EPYC).", "r²SCAN single point with a search for lower states in our DFT code, 4 runs (273 to 274 atoms): 156 to 194 s each on 16 vCPUs (AMD EPYC).", "sketches of the reaction's routes from a model of springs: 5 s on 2 vCPUs (AMD EPYC).", "searches for saddles and their ends with a learned potential, and not DFT (274 atoms): 21 s on one shared H100.", "r²SCAN single point in our DFT code, 4 runs (274 atoms): 48 to 63 s each on 16 vCPUs (AMD EPYC).", "r²SCAN relaxation of a reaction's end in our DFT code, 8 runs (274 atoms): 100 to 252 s each on 16 vCPUs (AMD EPYC, Intel Xeon).", "search of the reaction's routes with the learned potential PET-MAD (274 atoms): 1,003 s on 16 vCPUs (AMD EPYC).", "r²SCAN elastic band in our DFT code (274 atoms): 986 s on 16 vCPUs (AMD EPYC).", "HSE06 relaxation in our DFT code (273 atoms): 400 s on 16 vCPUs (AMD EPYC).", "HSE06 single point with a search for lower states in our DFT code (273 atoms): 607 s on 32 vCPUs (AMD EPYC).", "HSE06 relaxation of a reaction's end in our DFT code, 2 runs (274 atoms): 15 to 17 s each on one H200.", "HSE06 elastic band in our DFT code (274 atoms): 97 s on one H200.", "HSE06 single point with a search for lower states in our DFT code, 3 runs (274 atoms): 36 to 40 s each on one H200.", "HISS single point with a search for lower states in our DFT code, 3 runs (274 atoms): 55 to 60 s each on one H200.", "HISS single point with a search for lower states in our DFT code (273 atoms): 625 s on 32 vCPUs (AMD EPYC).", "r²SCAN displacements of hydrogen in our DFT code, 3 runs (274 atoms): 204 to 231 s each on 16 vCPUs (AMD EPYC)."]}